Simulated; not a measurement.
{"formula": "KNa2IrBr6", "space_group": "R3", "property": "band gap", "method": {"name": "HSE06, without phonons or spin–orbit coupling, but for the values that name the coupling", "program": "dft", "known_error": "In our tests on nine compounds of Pd, Pt or Ir without moments, none an oxide, fluoride or chloride, HSE06 missed the measured gap by 0.3 eV on average, either way."}, "notes": ["If this gap lies between the filled and the empty d levels of Ir, excitations within that shell can absorb light far below it.", "The change that spin–orbit coupling makes to the gap is from HSE06 made self-consistent with it.", "Coordinates of k are in the reciprocal axes of the conventional cell."], "values": {"band_gap_eV": 3.36, "gap_type": "direct", "valence_top_at": "zone-boundary point k = (0, 0.5, 1)", "conduction_bottom_at": "zone-boundary point k = (0, 0.5, 1)", "least_direct_gap_eV": 3.36, "band_gap_with_spin_orbit_eV": 3.2, "least_direct_gap_with_spin_orbit_eV": 3.2}, "structure": {"cell": {"a": 7.203, "c": 19.477}, "sites": [["K", "3a", 0, 0, 0], ["Na", "3a", 0, 0, 0.1879], ["Na", "3a", 0, 0, 0.7055], ["Ir", "3a", 0, 0, 0.513], ["Br", "9b", 0.0478, 0.3763, 0.1063], ["Br", "9b", 0.0659, 0.6858, 0.2562]], "relaxed_in": "r²SCAN+rVV10", "starting_structure": "a calculated one from the Alexandria database"}, "ground_state": {"method": "r²SCAN+rVV10", "program": "dft", "energy_above_hull_meV_per_atom": 75, "band_gap_eV": 2.27, "band_gap_with_spin_orbit_eV": 2.08, "magnetic_order": "none"}, "run_times": {"this_property": ["HSE06 single point with band energies, 2 runs (10 atoms, bands at 2 k-points): 26 s (16 k-points) and 71 s (50 k-points) on 16 vCPUs (Intel Xeon).", "HSE06+SOC single point with band energies (10 atoms, 16 k-points, bands at 2 k-points): 2.4 min on 16 vCPUs (Intel Xeon).", "Together these used 64 vCPU-minutes."]}}